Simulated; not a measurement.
{"material": "amorphous La₈₃Zr₁₇ oxide", "family": "amorphous high-κ oxides", "design": {"base": "La", "second": "Zr", "second_percent": 17, "third": null, "third_percent": 0, "fourth": null, "fourth_percent": 0, "nitrogen": 0}, "nominal_atomic_percent": {"La": 32.11, "O": 61.32, "Zr": 6.58}, "method": "One cell of this glass, which learned potentials quenched from the melt and DFT then relaxed. One cell's values scatter about the glass's. Springs kept the hot anions from pairing. So fast a quench leaves more disorder than a real glass has, and the composition may really crystallise or unmix. VASP then calculated the cells in r²SCAN+rVV10 at one k-point, without spin. A learned potential proposes how the ions follow a strain or a field, and directions in which it slides are pinned. That can leave one cell's modulus a fifth too high. The moduli are Voigt's averages, an upper bound. Neighbours are counted within 1.32 times the cation's usual distance to its three nearest anions, and their means are over the cations. The mean bond length averages each kind of bond's median. The formation energy is from the elements' crystals and molecules, with no correction. The electrons' responses are plain r²SCAN's. The spectrum is of independent electrons on a finer mesh, with the empty bands raised by HSE06's shift. Tauc's line is fitted where α is 30,000 to 200,000 per cm, and no gap is given where it ends well below the cells' lowest transitions. The index is at 633 nm, from ε∞ in a finite field, with that spectrum's dispersion.", "check_against_measurements": {"summary": "Against measurements on dense films and bulk glasses of oxides and oxynitrides, this method's mean error, and its root-mean-square error in a change, were: density 1% low and 5% (45 cases); Young's modulus 18% low and 21% (29 cases); index 1% high and 3% (34 cases); dielectric constant κ 3% low and 37% (76 cases); Tauc gap 13% low and 23% (31 cases, and 1 with no value). Over amorphous materials of all sorts, they were 1% high and 2% for 50 bond lengths, and 1% high and 13% for 53 coordination numbers. No formation energy or thermal conductivity was compared.", "properties": {"density": {"bar": "met", "least_change_taken_as_resolved": "12%"}, "Young's modulus": {"bar": "missed, with an error in a change of 21% (23% among films), against a bar of 11% and 64% for predicting no change", "least_change_taken_as_resolved": "26%"}, "refractive index": {"bar": "missed, with an error in a change of 4.1% among films, against a bar of 3.5% and 19% for predicting no change", "least_change_taken_as_resolved": "7%"}, "dielectric constant κ": {"bar": "missed, with an error in a change of 37% (45% among films), against a bar of 15% and 90% for predicting no change", "least_change_taken_as_resolved": "57%"}, "Tauc gap": {"bar": "missed, with an error in a change of 23%, against a bar of 9% and 39% for predicting no change", "least_change_taken_as_resolved": "26%"}, "mean bond length": {"bar": "missed, with an error in a change of 2.7% among films, against a bar of 2% and 22% for predicting no change", "least_change_taken_as_resolved": "4%"}, "mean coordination number": {"bar": "missed, with an error in a change of 13% (15% among films), against a bar of 10% and 69% for predicting no change", "least_change_taken_as_resolved": "17%"}}}, "known_limit": "In the comparison with measurements, five of nine films with much La or Zr had a calculated κ of 1.6 to 1.8 times the measured one, though two of LaLuO₃ had a third too little. So a rise in κ that comes from adding either may not be real.", "atoms_in_the_cell": {"La": 32, "O": 60, "Zr": 6}, "density_g_per_cm3": 6.435, "youngs_modulus_gpa": 100.024, "mean_coordination": 6.895, "mean_bond_length_angstrom": 2.45, "formation_energy_ev_per_atom": -3.687, "static_dielectric_constant": 32.122, "refractive_index": 2.147, "tauc_gap_ev": 4.765, "bulk_modulus_gpa": 98.842, "shear_modulus_gpa": 37.565, "electronic_dielectric_constant": 4.453, "hse06_gap_between_levels_at_gamma_ev": 4.587, "failures": [], "structure_from_the_learned_potential": {"cubic_cell_side_angstrom": 11.558, "positions_angstrom": {"La": [[8.132, 7.872, 11.242], [1.139, 4.24, 7.356], [9.937, 6.231, 2.283], [10.372, 3.12, 0.147], [9.389, 9.911, 3.93], [5.774, 3.943, 5.787], [1.04, 8.505, 5.853], [5.402, 9.352, 8.907], [3.635, 11.242, 0.278], [1.649, 5.173, 0.082], [10.492, 10.403, 0.14], [6.38, 8.077, 5.329], [3.661, 6.397, 7.865], [2.829, 2.124, 5.186], [3.879, 2.912, 1.661], [10.683, 6.167, 9.334], [6.91, 0.303, 6.365], [2.999, 5.887, 4.024], [11.286, 0.647, 6.582], [9.225, 3.068, 5.017], [6.474, 5.463, 2.657], [4.715, 2.488, 8.738], [0.768, 0.785, 2.564], [3.874, 10.299, 3.969], [1.72, 8.767, 9.823], [0.962, 8.423, 2.057], [4.523, 7.379, 0.41], [9.759, 9.467, 8.089], [3.187, 11.115, 7.394], [7.464, 1.634, 2.398], [7.427, 0.378, 10.571], [1.082, 1.289, 9.86]], "O": [[9.734, 1.579, 9.879], [1.431, 10.197, 0.35], [1.766, 1.715, 7.512], [8.293, 10.786, 1.472], [5.679, 4.637, 8.115], [0.858, 5.842, 2.585], [8.542, 7.377, 9.011], [10.407, 3.005, 7.199], [4.317, 9.509, 1.753], [1.466, 3.211, 1.858], [7.527, 2.598, 6.732], [5.254, 6.108, 4.726], [8.227, 2.352, 0.426], [1.678, 4.119, 4.924], [11.47, 1.069, 0.448], [8.481, 8.63, 5.992], [6.494, 5.986, 10.47], [10.77, 10.172, 5.829], [2.164, 6.436, 6.139], [8.246, 5.305, 0.9], [3.144, 0.732, 2.719], [1.542, 6.071, 9.127], [5.108, 10.042, 6.255], [7.234, 3.58, 3.88], [8.903, 0.406, 7.595], [10.473, 5.087, 4.675], [8.726, 10.064, 10.15], [6.864, 2.579, 9.692], [10.811, 7.256, 7.08], [6.148, 9.512, 11.113], [10.138, 3.366, 2.565], [10.743, 7.853, 4.148], [2.665, 8.851, 7.554], [5.947, 7.406, 7.61], [2.482, 8.388, 3.864], [0.379, 10.891, 8.542], [0.155, 2.023, 4.488], [10.997, 5.536, 0.065], [8.718, 4.47, 9.435], [3.359, 1.954, 10.83], [8.092, 5.573, 6.553], [5.822, 0.378, 1.156], [0.583, 3.506, 9.909], [2.126, 7.419, 0.322], [8.53, 0.772, 4.399], [5.986, 3.638, 1.067], [5.873, 0.15, 8.688], [4.806, 1.589, 6.378], [10.973, 8.386, 9.956], [4.011, 7.745, 9.807], [8.132, 6.744, 3.898], [9.982, 8.255, 1.197], [3.348, 10.603, 9.676], [3.363, 3.947, 7.207], [2.121, 11.172, 5.331], [11.201, 10.399, 2.589], [6.427, 10.039, 3.739], [4.236, 3.492, 3.905], [3.895, 5.444, 1.648], [6.628, 7.816, 1.619]], "Zr": [[9.539, 6.768, 5.532], [7.216, 4.128, 11.112], [6.436, 9.902, 1.718], [7.212, 5.955, 8.353], [8.842, 2.54, 8.402], [0.344, 3.989, 3.424]]}}, "structure_relaxed_by_dft": {"cubic_cell_side_angstrom": 11.538, "positions_angstrom": {"La": [[8.126, 7.852, 11.245], [1.146, 4.199, 7.397], [9.917, 6.21, 2.277], [10.359, 3.104, 0.097], [9.371, 9.885, 3.912], [5.756, 3.945, 5.782], [1.034, 8.472, 5.828], [5.496, 9.335, 8.896], [3.682, 11.203, 0.273], [1.675, 5.159, 0.083], [10.444, 10.423, 0.094], [6.388, 8.056, 5.318], [3.661, 6.409, 7.852], [2.831, 2.131, 5.166], [3.911, 2.875, 1.648], [10.66, 6.171, 9.335], [6.907, 0.279, 6.267], [2.987, 5.853, 4.005], [11.306, 0.629, 6.569], [9.211, 3.061, 5.03], [6.455, 5.462, 2.654], [4.711, 2.433, 8.709], [0.767, 0.783, 2.54], [3.863, 10.284, 3.978], [1.709, 8.789, 9.801], [0.958, 8.42, 2.043], [4.512, 7.403, 0.409], [9.714, 9.46, 8.078], [3.254, 11.066, 7.362], [7.498, 1.688, 2.396], [7.381, 0.4, 10.574], [1.176, 1.22, 9.863]], "O": [[9.615, 1.49, 9.894], [1.442, 10.212, 0.352], [1.813, 1.676, 7.53], [8.282, 10.766, 1.435], [5.646, 4.642, 8.133], [0.849, 5.816, 2.573], [8.508, 7.366, 8.996], [10.39, 2.96, 7.213], [4.308, 9.504, 1.808], [1.491, 3.198, 1.883], [7.493, 2.581, 6.73], [5.239, 6.114, 4.704], [8.2, 2.391, 0.407], [1.642, 4.106, 4.928], [11.459, 1.063, 0.416], [8.472, 8.616, 6.012], [6.479, 6.003, 10.461], [10.752, 10.156, 5.819], [2.182, 6.422, 6.128], [8.23, 5.333, 0.888], [3.133, 0.715, 2.705], [1.575, 6.024, 9.144], [5.137, 9.992, 6.247], [7.226, 3.591, 3.886], [8.858, 0.392, 7.556], [10.433, 5.075, 4.652], [8.596, 10.012, 10.096], [6.827, 2.582, 9.669], [10.804, 7.193, 7.075], [6.013, 9.622, 11.142], [10.124, 3.311, 2.544], [10.736, 7.833, 4.155], [2.647, 8.836, 7.544], [5.949, 7.39, 7.591], [2.474, 8.366, 3.854], [0.29, 10.853, 8.601], [0.159, 2.013, 4.482], [10.996, 5.501, 0.055], [8.708, 4.443, 9.416], [3.425, 1.993, 10.83], [8.07, 5.543, 6.526], [5.807, 0.43, 1.245], [0.602, 3.438, 9.868], [2.125, 7.418, 0.306], [8.532, 0.771, 4.384], [6.002, 3.651, 1.089], [5.83, 0.151, 8.65], [4.813, 1.531, 6.275], [10.928, 8.378, 9.977], [4.027, 7.811, 9.779], [8.125, 6.771, 3.889], [9.96, 8.238, 1.197], [3.243, 10.718, 9.638], [3.377, 3.907, 7.141], [2.096, 11.147, 5.33], [11.159, 10.39, 2.556], [6.461, 10.053, 3.769], [4.232, 3.514, 3.89], [3.896, 5.445, 1.603], [6.613, 7.851, 1.62]], "Zr": [[9.521, 6.747, 5.529], [7.198, 4.136, 11.09], [6.427, 9.924, 1.747], [7.207, 5.926, 8.339], [8.801, 2.481, 8.381], [0.329, 3.971, 3.419]]}}, "run_times": ["melt and quench on the learned potential PET-MAD-S 1.6, 6 runs (98 to 101 atoms): 3,706 to 4,490 s each on 4 vCPUs (AMD EPYC, Intel Xeon).", "r²SCAN+rVV10 relaxation in VASP, 6 runs (98 to 101 atoms): 582 to 2,821 s each on 16 vCPUs (AMD EPYC, Intel Xeon).", "r²SCAN response to a field in VASP, 4 runs (98 to 101 atoms): 2,038 to 3,662 s each on 16 vCPUs (AMD EPYC, Intel Xeon).", "r²SCAN+rVV10 force constants in VASP, 4 runs (98 to 101 atoms): 1,342 to 2,448 s each on 16 vCPUs (AMD EPYC, Intel Xeon).", "r²SCAN+rVV10 elastic constants in VASP, 6 runs (98 to 101 atoms): 2,198 to 3,531 s each on 16 vCPUs (AMD EPYC, Intel Xeon).", "HSE06 levels in VASP, 4 runs (98 to 101 atoms): 422 to 554 s each on 16 vCPUs (AMD EPYC, Intel Xeon).", "r²SCAN optical spectrum in VASP, 4 runs (98 to 101 atoms): 998 to 2,032 s each on 16 vCPUs (AMD EPYC, Intel Xeon)."]}